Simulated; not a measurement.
{"formula": "MgNb4VO12", "space_group": "P1", "property": "band gap", "method": {"name": "HSE06, without phonons or spin–orbit coupling", "program": "dft", "known_error": "In our tests on seven magnetic oxides of Ti or V, HSE06's gap was 0.9 to 2.2 eV wider than the measured one."}, "notes": ["HSE06 can hold up moments and open a false gap in a compound that is really a metal, as many with one d electron or a mixed valence are.", "The remaining notes are on the crystal's structure and ground state.", "r²SCAN+U can choose the wrong magnetic order, or give one to a crystal that really has none."], "caution": "The crystal's structure or ground state is in some doubt; see the notes after the results.", "structure": {"cell": {"a": 5.203, "b": 5.625, "c": 7.553, "alpha": 84.74, "beta": 89.67, "gamma": 90.06}, "sites": [["Mg", "1a", 0.0003, 0.001, 0.0002], ["Nb", "1a", 0.0161, 0.5712, 0.2968], ["Nb", "1a", 0.4916, 0.0929, 0.7801], ["Nb", "1a", 0.5098, 0.0942, 0.2811], ["Nb", "1a", 0.9879, 0.5695, 0.7992], ["V", "1a", 0.997, 0.993, 0.4924], ["O", "1a", 0.1013, 0.6374, 0.5546], ["O", "1a", 0.1804, 0.2953, 0.8732], ["O", "1a", 0.1793, 0.9404, 0.2443], ["O", "1a", 0.2879, 0.8354, 0.864], ["O", "1a", 0.3136, 0.419, 0.2521], ["O", "1a", 0.3647, 0.1152, 0.5485], ["O", "1a", 0.6379, 0.1095, 0.0495], ["O", "1a", 0.6882, 0.4198, 0.7564], ["O", "1a", 0.7031, 0.827, 0.3657], ["O", "1a", 0.8154, 0.9354, 0.7471], ["O", "1a", 0.815, 0.2977, 0.3666], ["O", "1a", 0.906, 0.6419, 0.0547]], "relaxed_in": "r²SCAN+U (U = 1 eV on V)", "starting_structure": "a calculated one from the Materials Project"}, "values": {"band_gap_eV": 1.69, "gap_type": null, "least_direct_gap_eV": null, "sizes_of_the_largest_moments_within_atomic_spheres_μB": {"V": 2.08}}, "ground_state": {"method": "r²SCAN+U", "program": "dft", "energy_above_hull_meV_per_atom": 76, "band_gap_eV": 1.08, "magnetic_order": "antiferromagnetic"}, "notes_on_the_results": {"notes": ["Whether the gap is direct is left open, since the calculated cell, of 36 atoms, is nearly 4 copies of a smaller one, whose bands it folds together.", "The remaining notes are on the crystal's structure and ground state.", "Another structure of this formula, one from the Materials Project in space group P1 too but with its atoms arranged differently, lies 11 meV per atom below the crystal."]}, "run_times": {"this_property": ["HSE06 single point with band energies (36 atoms, 3×3×3 k-mesh, bands at 9 k-points, spin-polarised): 2.1 min on 32 vCPUs (AMD EPYC)."]}}